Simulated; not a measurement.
{"formula": "Y3Ga2Sn2", "space_group": "Immm", "property": "relaxed structure and formation energy", "method": {"name": "r²SCAN", "program": "dft", "known_error": "On alloys and other crystals with few anions or none in our tests, it missed measured formation enthalpies by 0.05 eV per atom and volumes by 1.5% on average. Its competing phases and elements may have used any of our builds. Put on one zero, their energies agreed within 0.13 meV per atom in nine of ten, but about one magnetic run in fifty ended in another state."}, "notes": ["A learned potential took the relaxation's first steps, and DFT finished it. No distortion of lower symmetry was looked for, except any that an order of spins or orbitals brings, so the crystal may be unstable against one.", "The values with spin–orbit coupling rest on a further run, with no atom moved. All the others leave it out.", "The hull is built from a list of measured and predicted phases of these elements, in the same method. Most of those were relaxed by a learned potential and then loosely by DFT, which in a few left the potential's cell as it was.", "In our tests the cohesive energies of 22 transition metals missed by 0.4 eV per atom on average, and a compound carries its elements' errors in proportion.", "The states at the Fermi level are averaged over about 0.1 eV.", "A label such as Y1 counts that element's sites, in the structure's order.", "The formation energy is relative to hcp Y (ferromagnetic in r²SCAN, unlike the real metal; the moments lower that metal by about 40 meV per Y atom), α-Ga and grey Sn.", "Our list of phases has no other structure of this formula, so none was compared.", "r²SCAN puts grey tin, the reference for Sn, about 0.1 eV per atom too far below white tin, the metal (against the real difference in Mehl et al., arXiv:2010.07168). So a metal's formation energy can be about 0.1 eV too high for each Sn atom, as our fit to measured intermetallics also finds, with a wide scatter. That changes its energy above the hull only where elemental Sn is a competing phase."], "values": {"formation_energy_eV_per_atom": -0.764, "energy_above_hull_meV_per_atom": 55, "cohesive_energy_eV_per_atom": 4.27, "band_gap_eV": 0.0, "states_at_fermi_level_per_eV_per_atom": 0.57, "unenhanced_sommerfeld_coefficient_mJ_per_K2_per_mol_of_atoms": 1.35, "density_g_per_cm3": 6.15, "volume_Å3_per_atom": 24.82, "magnetic_order": "none", "formation_energy_with_spin_orbit_eV_per_atom": -0.765, "band_gap_with_spin_orbit_eV": 0.0, "states_at_fermi_level_with_spin_orbit_per_eV_per_atom": 0.57, "dimensions_of_bonding": 3, "is_polar": false, "nearest_neighbours_Å": {"Ga–Ga": 2.38, "Ga–Sn": 2.66, "Y–Sn": 3.1, "Y–Ga": 3.13}, "neighbours": {"Y1": "8 Ga at 3.27 Å and 4 Sn at 3.57 Å", "Y2": "5 Sn (4 at 3.10 and 1 at 3.14 Å) and 2 Ga at 3.13 Å", "Ga": "1 Ga at 2.38 Å, 2 Sn at 2.66 Å and 6 Y (2 at 3.13 and 4 at 3.27 Å)", "Sn": "2 Ga at 2.66 Å (105° apart) and 7 Y (4 at 3.10, 1 at 3.14 and 2 at 3.57 Å)"}, "shortest_distances_of_other_pairs_Å": {"Y–Y": 3.96}, "lowest_mixture_of_other_formulas": [{"formula": "YSn", "space_group": "Cmcm", "share_of_atoms": 0.571, "formation_energy_eV_per_atom": -0.853, "structure_is_by_analogy": true}, {"formula": "YGa2", "space_group": "P6/mmm", "share_of_atoms": 0.429, "formation_energy_eV_per_atom": -0.773, "structure_is_from": "the Materials Project"}], "energy_above_that_mixture_meV_per_atom": 55}, "structure": {"cell": {"a": 4.223, "b": 4.383, "c": 18.776}, "sites": [["Y", "2a", 0, 0, 0], ["Y", "4j", 0.5, 0, 0.1827], ["Ga", "4i", 0, 0, 0.4366], ["Sn", "4j", 0.5, 0, 0.35]], "relaxed_in": "r²SCAN", "before_relaxation": {"source": "a calculated one from the Alexandria database", "space_group": "Immm", "cell": {"a": 4.258, "b": 4.375, "c": 18.867}, "sites": [["Y", "2a", 0, 0, 0], ["Y", "4j", 0.5, 0, 0.1824], ["Ga", "4i", 0, 0, 0.4363], ["Sn", "4j", 0.5, 0, 0.3491]]}}, "notes_on_the_results": {"notes": ["No lower state came from starting with parallel or opposed spins. The first, coarse run had moments, which died in the relaxation."]}, "run_times": {"relaxation_and_ground_state": ["The learned potential PET-MAD, first guess at the structure, which DFT may not use (7 atoms): 15 s on 4 vCPUs (AMD EPYC).", "r²SCAN single point, 9 runs (7 atoms): from 9 s (200 k-points, light settings) to 29 s (200 k-points, spin-polarised, light settings) on 4 vCPUs (AMD EPYC), summing to 2.6 min.", "r²SCAN single point, 3 runs (14 atoms, spin-polarised, light settings): from 11 s to 13 s (both of those: 100 k-points) on 16 vCPUs (AMD EPYC), summing to 36 s.", "r²SCAN relaxation, 2 runs (7 atoms, 243 k-points, spin-polarised, 5 steps): 13 to 14 s each on 16 vCPUs (AMD EPYC).", "r²SCAN single point with band energies (7 atoms, 243 k-points, bands at 239 k-points): 6 s on 16 vCPUs (AMD EPYC).", "r²SCAN single point with density of states (7 atoms, 147 k-points, 1,176-point k-mesh for the density of states): 9 s on 16 vCPUs (AMD EPYC).", "r²SCAN+SOC single point with density of states (7 atoms, 147 k-points, 1,176-point k-mesh for the density of states): 20 s on 16 vCPUs (AMD EPYC).", "Together these used 37 vCPU-minutes."]}}